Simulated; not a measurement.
{"series": "Guests on sites of Co at the I1 stacking fault on (0 0 0 1) in hcp Co", "what_changes": "the guest", "about": "These values are gathered from the members' own records, and the series may have further members that aren't given here. A pair of members is compared in the methods that have both. The methods disagree on it if two put it in opposite orders, each by more than any stated margin, and it's otherwise too close to tell if one is within that margin. Signs are counted likewise. A percentage is null where the mean size is within the margin. Agreement between methods doesn't show that they're right.", "quantities": [{"quantity": "the segregation energy on the site nearest the fault's middle, in eV", "methods_and_checks": [{"for": ["a vacancy of Co"], "about": "Each energy is against a site far from the fault, and is negative where the fault binds the guest. These segregation energies haven't been checked against measurements."}, {"for": ["Li on a site of Co", "Be on a site of Co", "Mg on a site of Co", "Si on a site of Co", "P on a site of Co", "S on a site of Co", "Ca on a site of Co", "Sc on a site of Co", "Ti on a site of Co", "V on a site of Co", "Cr on a site of Co", "Mn on a site of Co", "Fe on a site of Co", "Ni on a site of Co", "Cu on a site of Co", "Zn on a site of Co", "Ga on a site of Co", "Ge on a site of Co", "As on a site of Co", "Se on a site of Co", "Y on a site of Co", "Zr on a site of Co", "Nb on a site of Co", "Mo on a site of Co", "Ru on a site of Co", "Rh on a site of Co", "Pd on a site of Co", "Ag on a site of Co", "Cd on a site of Co", "In on a site of Co", "Sn on a site of Co", "Sb on a site of Co", "Te on a site of Co", "La on a site of Co", "Hf on a site of Co", "Ta on a site of Co", "W on a site of Co", "Re on a site of Co", "Os on a site of Co", "Ir on a site of Co", "Pt on a site of Co", "Au on a site of Co", "Pb on a site of Co", "Bi on a site of Co"], "about": "Each energy is against a site far from the fault, and is negative where the fault binds the guest. No segregation energy has been checked directly. The changes that they imply in an intrinsic fault's energy missed their check against four measured alloys of Cu and Ag, with 5 to 10% of solute: all fell, as measured, but the median error was 75% (8 mJ/m²), and the three of Cu fell too far."}], "members": [{"member": "a vacancy of Co"}, {"member": "Li on a site of Co"}, {"member": "Be on a site of Co"}, {"member": "Mg on a site of Co"}, {"member": "Si on a site of Co"}, {"member": "P on a site of Co"}, {"member": "S on a site of Co"}, {"member": "Ca on a site of Co"}, {"member": "Sc on a site of Co"}, {"member": "Ti on a site of Co"}, {"member": "V on a site of Co"}, {"member": "Cr on a site of Co"}, {"member": "Mn on a site of Co"}, {"member": "Fe on a site of Co"}, {"member": "Ni on a site of Co"}, {"member": "Cu on a site of Co"}, {"member": "Zn on a site of Co"}, {"member": "Ga on a site of Co"}, {"member": "Ge on a site of Co"}, {"member": "As on a site of Co"}, {"member": "Se on a site of Co"}, {"member": "Y on a site of Co"}, {"member": "Zr on a site of Co"}, {"member": "Nb on a site of Co"}, {"member": "Mo on a site of Co"}, {"member": "Ru on a site of Co"}, {"member": "Rh on a site of Co"}, {"member": "Pd on a site of Co"}, {"member": "Ag on a site of Co"}, {"member": "Cd on a site of Co"}, {"member": "In on a site of Co"}, {"member": "Sn on a site of Co"}, {"member": "Sb on a site of Co"}, {"member": "Te on a site of Co"}, {"member": "La on a site of Co"}, {"member": "Hf on a site of Co"}, {"member": "Ta on a site of Co"}, {"member": "W on a site of Co"}, {"member": "Re on a site of Co"}, {"member": "Os on a site of Co"}, {"member": "Ir on a site of Co"}, {"member": "Pt on a site of Co"}, {"member": "Au on a site of Co"}, {"member": "Pb on a site of Co"}, {"member": "Bi on a site of Co"}]}, {"quantity": "the segregation energy on the next site, 2.0 Å from the fault's middle, in eV", "methods_and_checks": [{"for": ["a vacancy of Co"], "about": "Each energy is against a site far from the fault, and is negative where the fault binds the guest. These segregation energies haven't been checked against measurements."}, {"for": ["Li on a site of Co", "Be on a site of Co", "Mg on a site of Co", "Si on a site of Co", "P on a site of Co", "S on a site of Co", "Ca on a site of Co", "Sc on a site of Co", "Ti on a site of Co", "V on a site of Co", "Cr on a site of Co", "Mn on a site of Co", "Fe on a site of Co", "Ni on a site of Co", "Cu on a site of Co", "Zn on a site of Co", "Ga on a site of Co", "Ge on a site of Co", "As on a site of Co", "Se on a site of Co", "Y on a site of Co", "Zr on a site of Co", "Nb on a site of Co", "Mo on a site of Co", "Ru on a site of Co", "Rh on a site of Co", "Pd on a site of Co", "Ag on a site of Co", "Cd on a site of Co", "In on a site of Co", "Sn on a site of Co", "Sb on a site of Co", "Te on a site of Co", "La on a site of Co", "Hf on a site of Co", "Ta on a site of Co", "W on a site of Co", "Re on a site of Co", "Os on a site of Co", "Ir on a site of Co", "Pt on a site of Co", "Au on a site of Co", "Pb on a site of Co", "Bi on a site of Co"], "about": "Each energy is against a site far from the fault, and is negative where the fault binds the guest. No segregation energy has been checked directly. The changes that they imply in an intrinsic fault's energy missed their check against four measured alloys of Cu and Ag, with 5 to 10% of solute: all fell, as measured, but the median error was 75% (8 mJ/m²), and the three of Cu fell too far."}], "members": [{"member": "a vacancy of Co"}, {"member": "Li on a site of Co"}, {"member": "Be on a site of Co"}, {"member": "Mg on a site of Co"}, {"member": "Si on a site of Co"}, {"member": "P on a site of Co"}, {"member": "S on a site of Co"}, {"member": "Ca on a site of Co"}, {"member": "Sc on a site of Co"}, {"member": "Ti on a site of Co"}, {"member": "V on a site of Co"}, {"member": "Cr on a site of Co"}, {"member": "Mn on a site of Co"}, {"member": "Fe on a site of Co"}, {"member": "Ni on a site of Co"}, {"member": "Cu on a site of Co"}, {"member": "Zn on a site of Co"}, {"member": "Ga on a site of Co"}, {"member": "Ge on a site of Co"}, {"member": "As on a site of Co"}, {"member": "Se on a site of Co"}, {"member": "Y on a site of Co"}, {"member": "Zr on a site of Co"}, {"member": "Nb on a site of Co"}, {"member": "Mo on a site of Co"}, {"member": "Ru on a site of Co"}, {"member": "Rh on a site of Co"}, {"member": "Pd on a site of Co"}, {"member": "Ag on a site of Co"}, {"member": "Cd on a site of Co"}, {"member": "In on a site of Co"}, {"member": "Sn on a site of Co"}, {"member": "Sb on a site of Co"}, {"member": "Te on a site of Co"}, {"member": "La on a site of Co"}, {"member": "Hf on a site of Co"}, {"member": "Ta on a site of Co"}, {"member": "W on a site of Co"}, {"member": "Re on a site of Co"}, {"member": "Os on a site of Co"}, {"member": "Ir on a site of Co"}, {"member": "Pt on a site of Co"}, {"member": "Au on a site of Co"}, {"member": "Pb on a site of Co"}, {"member": "Bi on a site of Co"}]}]}